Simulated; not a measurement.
{"formula": "Sr5In3", "space_group": "I4/mcm", "property": "surface energy and work function", "of": {"face": "(0 0 1)", "terminations": ["In, with 2 Sr at 1.74 Å beneath it as cut", "2 Sr, with SrIn2 at 2.39 Å beneath it as cut"]}, "method": {"name": "r²SCAN on a slab", "program": "dft", "known_error": "In our r²SCAN tests on four faces of Fe and Ni, work functions were 0.25 to 1.0 eV too low, and Fe's mean surface energy matched measurement; other magnets' are untested."}, "notes": ["Those differ slightly, which adds to the error of any difference between the runs, and can by itself fail a check.", "The slab was started in the crystal's magnetic order, and no other was tried at the face.", "The surface stress is rough: in our test on one face of a metal, it went from 0.8 to 1.9 N/m with the mesh and the thickness.", "The cut breaks 13.0 Sr–In (3.67 to 4.13 Å) and 5.2 Sr–Sr (3.92 Å) bonds per nm², for the two new faces together.", "The slab's two sides differ, so its energy and stress are their means, and any pair of numbers is in the order of the terminations.", "The slab is bare and stoichiometric. A learned potential (PET-OMat) chose its cut and starting positions, from which r²SCAN relaxed it, with its middle held. A reconstruction may have been missed, and no other thickness was tried."], "caution": "The crystal's structure or ground state is in some doubt; see the notes after the results.", "values": {"mean_surface_energy_J_per_m2": 0.49, "work_function_eV": [3.47, 2.49], "mean_tensile_surface_stress_averaged_over_directions_N_per_m": -0.7, "outer_atoms_move_out_from_slab_middle_A": [{"In": -0.81}, {"Sr": -0.2}]}, "structure": {"cell": {"a": 8.778, "c": 16.511}, "sites": [["Sr", "4c", 0, 0, 0], ["Sr", "16l", 0.1772, 0.6772, 0.1446], ["In", "4a", 0, 0, 0.25], ["In", "8h", 0.3865, 0.8865, 0]], "relaxed_in": "r²SCAN", "starting_structure": "a measured one from the Crystallography Open Database", "slab": {"atoms": 32, "thickness_A": 16.5, "surface_cell": {"a": 8.78, "b": 8.78, "gamma": 90.0}}}, "ground_state": {"method": "r²SCAN", "program": "dft", "energy_above_hull_meV_per_atom": 9, "magnetic_order": "ferromagnetic", "kind_of_order_is_decided_in_this_method": false}, "notes_on_the_results": {"notes": ["Another cut of this face gives 0.48 J/m².", "The remaining notes are on the crystal's structure and ground state.", "The magnetic order is undecided, since a rougher run with opposed spins, which are slight within the atomic spheres, ended near or below parallel spins and wasn't followed up. DFT often gives a metal weak moments that the real one lacks, so this one's may not be real."]}, "run_times": {"this_property": ["The learned potential PET-OMat, first guess at the structure, which DFT may not use (16 atoms): 13 s on 4 vCPUs (AMD EPYC).", "The learned potential PET-OMat, screening and relaxations of candidate slabs, 3 runs (at most 96 atoms): from 61 s (1 face) to 7.1 min (14 faces) on 16 vCPUs, summing to 9.7 min.", "r²SCAN relaxation in a fixed cell, 5 runs (spin-polarised, cell with vacuum): from 2.7 min (32 atoms, 25 k-points, 5 steps) to 22 min (32 atoms, 20 k-points, 7 steps) on 16 vCPUs (AMD EPYC), summing to 54 min.", "r²SCAN relaxation in a fixed cell (64 atoms, 12 k-points, spin-polarised, cell with vacuum, 8 steps): 18 min on 32 vCPUs (AMD EPYC).", "r²SCAN single point, 7 runs (spin-polarised): from 2.2 min (32 atoms, 49 k-points, cell with vacuum) to 17 min (32 atoms, 42 k-points, cell with vacuum) on 16 vCPUs (AMD EPYC), summing to 43 min.", "r²SCAN single point (64 atoms, 24 k-points, spin-polarised, cell with vacuum): 12 min on 32 vCPUs (AMD EPYC).", "r²SCAN single point, with its SCF unconverged (48 atoms, 30 k-points, spin-polarised, cell with vacuum): 2.6 h on 16 vCPUs (AMD EPYC).", "r²SCAN single point (48 atoms, 30 k-points, spin-polarised, cell with vacuum): 68 min on 32 vCPUs (AMD EPYC).", "r²SCAN single point (48 atoms, 30 k-points, spin-polarised, cell with vacuum): 3.5 h on 16 vCPUs (AMD EPYC).", "Together these used 178 vCPU-hours.", "These runs were for 6 cuts of its faces together."]}}